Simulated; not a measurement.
{"series": "Fe adatoms on TiN(111), with different endings", "what_changes": "the surface's ending", "about": "These values are gathered from the members' own records, and the series may have further members that aren't given here. A pair of members is compared in the methods that have both. The methods disagree on it if two put it in opposite orders, each by more than any stated margin, and it's otherwise too close to tell if one is within that margin. Signs are counted likewise. A percentage is null where the mean size is within the margin. Agreement between methods doesn't show that they're right.", "quantities": [{"quantity": "adsorption energy, in eV", "methods_and_checks": ["Plane-wave PAW in the DFT code. Sites and paths were searched on a learned potential that was corrected to each member's first method, and were converged in every semilocal one, while any hybrid's values are single points. An adsorption energy is from the clean slab and the free atom, and is negative where the atom binds. Against 26 measured adsorption energies of metal atoms, nearly all on metals, r²SCAN+rVV10's median error is 26% (0.53 eV; always guessing the measured median gives 15%), and it binds too strongly in 21. That misses our mark of 10%."], "members": [{"member": "TiN(111), with a full layer of F in the places of the next N", "note": "Its own record lists a doubt, and the adatom is only metastable on the surface. A rearranged structure has an adsorption energy of -1.51 eV in r²SCAN+rVV10.", "r²SCAN+rVV10": -0.64, "rev-vdW-DF2": -1.241, "RPBE": -0.313}, {"member": "TiN(111), with a full layer of NH in the places of the next N", "note": "Its own record lists a doubt, and the adatom is only metastable on the surface. The search's lowest site opens no bond of the surface's caps. A separate start, with the atom inside one of the surface's bonds to H, ended with one N–H bond open, 0.47 eV lower in r²SCAN+rVV10. So any barriers are those of a metastable adatom, and the barrier to that reaction wasn't calculated. Any adsorption energy in this series is that of the opened structure.", "r²SCAN+rVV10": -3.345, "rev-vdW-DF2": -3.36, "RPBE": -2.611}, {"member": "TiN(111), with a full layer of O in the places of the next N", "r²SCAN+rVV10": -2.915, "rev-vdW-DF2": -3.132, "RPBE": -2.305}, {"member": "bare TiN(111), ending in Ti", "note": "Its own record lists a doubt.", "rev-vdW-DF2": -4.303, "r²SCAN+rVV10": -3.943, "RPBE": -3.622}], "agreement": {"margin": 0.02, "all methods": {"on_each_member's_sign": {"agree": 4, "disagree": 0}, "on_each_pair's_order": {"agree": 6, "disagree": 0}}, "rev-vdW-DF2 against r²SCAN+rVV10": {"on_each_member's_sign": {"agree": 4, "disagree": 0}, "on_each_pair's_order": {"agree": 6, "disagree": 0}, "mean_difference": -0.298, "mean_absolute_difference_as_percent_of_the_mean_size": 11.0, "mean_absolute_difference_in_changes_between_members_as_percent_of_their_mean_size": 18.4}, "RPBE against r²SCAN+rVV10": {"on_each_member's_sign": {"agree": 4, "disagree": 0}, "on_each_pair's_order": {"agree": 6, "disagree": 0}, "mean_difference": 0.498, "mean_absolute_difference_as_percent_of_the_mean_size": 18.4, "mean_absolute_difference_in_changes_between_members_as_percent_of_their_mean_size": 14.7}}}, {"quantity": "barrier for hopping, in the easiest direction, in eV", "methods_and_checks": ["Plane-wave PAW in the DFT code. Sites and paths were searched on a learned potential that was corrected to each member's first method, and were converged in every semilocal one, while any hybrid's values are single points. A barrier for hopping is the highest saddle on the lowest route that was found from the adatom's lowest site to a copy of it, less that site's energy. On flat faces, mostly of metals, r²SCAN+rVV10's barriers have a median error of 26% against 87 measurements, which misses our mark of 20%. Only 9 of them weren't on metals."], "members": [{"member": "TiN(111), with a full layer of NH in the places of the next N", "note": "Its own record lists a doubt, and the adatom is only metastable on the surface. The search's lowest site opens no bond of the surface's caps. A separate start, with the atom inside one of the surface's bonds to H, ended with one N–H bond open, 0.47 eV lower in r²SCAN+rVV10. So any barriers are those of a metastable adatom, and the barrier to that reaction wasn't calculated. Any adsorption energy in this series is that of the opened structure.", "rev-vdW-DF2": 1.215, "RPBE": 1.065}, {"member": "TiN(111), with a full layer of O in the places of the next N", "r²SCAN+rVV10": 0.525, "rev-vdW-DF2": 0.699, "RPBE": 0.526}, {"member": "bare TiN(111), ending in Ti", "note": "Its own record lists a doubt.", "rev-vdW-DF2": 0.153, "r²SCAN+rVV10": 0.13, "RPBE": 0.131}], "agreement": {"margin": 0.02, "all methods": {"on_each_member's_sign": {"agree": 3, "disagree": 0}, "on_each_pair's_order": {"agree": 3, "disagree": 0}}, "RPBE against rev-vdW-DF2": {"on_each_member's_sign": {"agree": 3, "disagree": 0}, "on_each_pair's_order": {"agree": 3, "disagree": 0}, "mean_difference": -0.115, "mean_absolute_difference_as_percent_of_the_mean_size": 16.7, "mean_absolute_difference_in_changes_between_members_as_percent_of_their_mean_size": 14.2}, "r²SCAN+rVV10 against rev-vdW-DF2": {"on_each_member's_sign": {"agree": 2, "disagree": 0}, "on_each_pair's_order": {"agree": 1, "disagree": 0}, "mean_difference": -0.0985, "mean_absolute_difference_as_percent_of_the_mean_size": 23.1, "mean_absolute_difference_in_changes_between_members_as_percent_of_their_mean_size": 27.7}}}]}